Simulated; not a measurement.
{"material": "amorphous Hf₅₂Nb₂₃Al₁₄La₁₁ oxide", "nominal_atomic_percent": {"Al": 4.68, "Hf": 17.39, "La": 3.68, "Nb": 7.69, "O": 66.56}, "how_its_cells_were_made": "The learned potential PET-MAD-S 1.6 cooled 6 melts of about 100 atoms (starting temperature 4100 to 4400 K) at 91 to 97 K/ps, with its pressure corrected to DFT's, to 45% of their starting temperature, and then to 300 K in a few ps. VASP, in r²SCAN+rVV10 without spin, then relaxed each glass's atoms and volume at 0 K. Springs kept the hot anions from pairing. So fast a quench leaves more disorder than a real glass has, and the composition may really crystallise or unmix.", "cell": "Number 1 of 6. One cell's values scatter about the glass's.", "atoms_in_the_cell": {"Al": 4, "Hf": 17, "La": 4, "Nb": 8, "O": 66}, "structure": {"method": "A learned potential's quench, last relaxed in r²SCAN+rVV10 by our DFT code.", "cubic_cell_side_angstrom": 11.029, "positions_angstrom": {"Al": [[1.27, 2.94, 5.03], [0.33, 10.98, 9.08], [0.78, 8.62, 0.1], [3.96, 0.95, 4.85]], "Hf": [[4.73, 7.15, 6.51], [8.62, 1.89, 8.5], [4.13, 4.3, 4.84], [3.55, 2.86, 1.91], [5.2, 7.51, 3.11], [9.29, 4.2, 5.62], [0.65, 4.55, 2.6], [9.08, 0.82, 4.66], [2.49, 8.65, 8.34], [7.11, 7.6, 9.35], [2.59, 10.1, 2.53], [9.23, 4.14, 0.61], [8.03, 7.57, 4.6], [6.19, 5.24, 0.89], [6.53, 2.91, 3.43], [2.73, 6.56, 1.46], [6.07, 9.89, 0.55]], "La": [[10.37, 0.78, 0.95], [0.67, 7.92, 4.82], [6.16, 4.44, 8.25], [5.5, 10.68, 8.14]], "Nb": [[6.15, 10.35, 4.32], [6.51, 1.91, 0.01], [1.01, 0.06, 5.97], [2.32, 5.48, 7.39], [8.9, 7.28, 1.46], [3.12, 0.53, 10.78], [10.57, 5.92, 8.6], [8.97, 9.6, 6.98]], "O": [[5.71, 8.99, 9.85], [8.35, 2.61, 10.57], [1.56, 9.4, 6.74], [9.71, 0.33, 2.98], [5.82, 3.71, 10.69], [0.96, 0.77, 7.67], [3.93, 10.09, 0.86], [8.27, 5.7, 5.04], [4.2, 8.96, 7.11], [1.41, 4.7, 8.71], [1.29, 6.45, 2.88], [6.04, 6.05, 9.97], [8.49, 0.59, 6.95], [7.91, 9.89, 5.01], [2.39, 4.57, 1.32], [4.53, 6.26, 4.53], [5.99, 3.81, 5.2], [1.29, 0.78, 10.46], [2.21, 3.42, 3.53], [9.39, 7.97, 3.19], [10.14, 4.69, 9.97], [6.0, 8.27, 4.95], [10.18, 9.77, 8.23], [10.24, 7.91, 0.38], [4.45, 2.34, 3.94], [7.0, 0.86, 3.71], [2.39, 1.38, 5.4], [9.01, 6.94, 8.82], [8.43, 2.78, 4.45], [8.5, 3.59, 7.44], [5.34, 0.36, 5.81], [6.39, 6.72, 7.5], [10.33, 10.36, 5.55], [5.0, 4.32, 2.6], [3.52, 6.81, 8.28], [7.09, 6.79, 2.72], [2.33, 3.96, 6.04], [6.66, 1.88, 8.84], [2.32, 6.8, 5.93], [2.58, 1.03, 1.9], [3.32, 10.54, 9.11], [9.42, 7.96, 6.02], [11.01, 4.2, 4.47], [2.01, 7.4, 10.96], [10.7, 3.08, 1.51], [3.29, 8.16, 2.76], [9.97, 5.59, 1.93], [10.92, 1.79, 5.33], [9.91, 0.82, 9.58], [6.08, 9.37, 2.6], [4.76, 6.63, 1.31], [5.54, 1.94, 1.68], [8.07, 5.85, 0.35], [7.59, 8.37, 0.4], [0.96, 7.13, 8.23], [7.38, 9.18, 7.9], [7.51, 3.77, 1.83], [0.97, 9.76, 1.4], [1.07, 9.44, 9.64], [3.52, 2.32, 10.93], [1.55, 10.04, 4.25], [10.59, 5.25, 6.87], [7.52, 0.31, 0.61], [5.32, 0.5, 10.43], [4.21, 10.61, 3.79], [4.32, 5.0, 6.87]]}}, "density": {"method": "The volume that VASP's r²SCAN+rVV10 gave after the learned potential's quench.", "known_error": "It was 4% from the measured density (root mean square) in 45 oxide glasses and dense films.", "g_per_cm3": 6.8}, "thermal_conductivity": {"method": "Calculated by the harmonic theory of Allen and Feldman, in r²SCAN+rVV10 without spin, by our plane-wave PAW DFT code. That relaxed the cell's atoms again at its volume, to 0.003 eV/Å, and found its force constants by perturbation theory, at 500 eV and Γ. They were interpolated to 4×4×4 wavevectors, with the long-ranged forces of the Born charges. A mode's diffusivity sums its couplings to the others by the heat flux, and we gave that sum's delta function a Gaussian's standard deviation of 1.1 meV, which is four spacings of the lower half of the modes. The modes have Bose–Einstein statistics, and the structure is frozen at every temperature. Anharmonicity, the long free paths of sound waves, any electrons' heat and a film's interfaces are left out.", "known_error": "It usually reads low, and it failed its check on films. For about 55 bulk oxide glasses at room temperature, it gave a median 0.8 of the measured value, and 0.65 to 1.1 for eight in ten. About a quarter of those were measured as diffusivities, which we multiplied by our own heat capacities. For 19 oxide and nitride films the median was 0.8 too, but that range was 0.5 to 1.6, and it predicted the changes between one laboratory's films no better than assuming none. In–Zn and In–Ga–Zn oxides read 0.45 to 0.75, and no oxide of Hf or Zr could be checked. Other temperatures are nearly unchecked, and the cold values can be much lower still, as Si₃N₄'s was at 100 K.", "at_300_k_w_per_m_k": 0.738, "along_x_y_and_z_at_300_k_w_per_m_k": [0.747, 0.716, 0.752], "by_temperature_w_per_m_k": {"100 K": 0.373, "150 K": 0.507, "200 K": 0.609, "250 K": 0.684, "300 K": 0.738, "400 K": 0.808, "500 K": 0.848, "600 K": 0.872}}, "dielectric_response": {"method": "Perturbation theory in r²SCAN+rVV10 by our DFT code, on a shifted 2×2×2 mesh, with the ions' part from the harmonic modes at Γ. One soft mode can dominate that part in a cell.", "known_error": "These weren't themselves checked against measurements. In 356 oxide cells both constants were a median 2% above those of a method in VASP, whose static constant erred by about 25% against measured oxides. That one was 1.6 to 1.8 times too high for five of nine films with much La or Zr, and only 0.4 to 0.6 of the four highest measured constants, those of Nb₂O₅, SrTa₂O₆, LaLuO₃ and a bismuth borate.", "electronic_dielectric_constant": 4.1, "static_dielectric_constant": 18.2, "mean_born_charges_e": {"Al": 3.1, "Hf": 4.89, "La": 4.33, "Nb": 5.57, "O": -2.38}}, "run_times": ["r²SCAN+rVV10 relaxation, perturbation theory with a field and Allen–Feldman sums in our DFT code (99 atoms): 744 s on 16 vCPUs (AMD EPYC)."]}